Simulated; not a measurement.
{"series": "F adatoms on metals' fcc (100) faces", "what_changes": "the substrate's metal", "about": "These values are gathered from the members' own records, and the series may have further members that aren't given here. A pair of members is compared in the methods that have both. The methods disagree on it if two put it in opposite orders, each by more than any stated margin, and it's otherwise too close to tell if one is within that margin. Signs are counted likewise. A percentage is null where the mean size is within the margin. Agreement between methods doesn't show that they're right.", "quantities": [{"quantity": "barrier for hopping, in the easiest direction, in eV", "methods_and_checks": ["Plane-wave PAW in the DFT code. Sites and paths were searched on a learned potential that was corrected to each member's first method, and were converged in every semilocal one, while any hybrid's values are single points. A barrier for hopping is the highest saddle on the lowest route that was found from the adatom's lowest site to a copy of it, less that site's energy. On flat faces, mostly of metals, r²SCAN+rVV10's barriers have a median error of 26% against 87 measurements, which misses our mark of 20%."], "members": [{"member": "Al(100)", "r²SCAN+rVV10": 0.221, "PBEsol": 0.21, "RPBE": 0.112}, {"member": "fcc Co(100)", "RPBE": 0.12, "r²SCAN+rVV10": 0.121}, {"member": "Ni(100)", "RPBE": 0.15, "r²SCAN+rVV10": 0.046}, {"member": "Cu(100)", "r²SCAN+rVV10": 0.021, "PBEsol": 0.039, "RPBE": 0.092}, {"member": "Rh(100)", "note": "Its own record lists a doubt.", "r²SCAN+rVV10": 0.15, "PBEsol": 0.196, "RPBE": 0.182}, {"member": "Pd(100)", "note": "Its own record lists a doubt.", "PBEsol": 0.124, "r²SCAN+rVV10": 0.036, "RPBE": 0.109}, {"member": "Ag(100)", "r²SCAN+rVV10": 0.195, "PBEsol": 0.129, "RPBE": 0.07}, {"member": "Ir(100)", "r²SCAN+rVV10": 0.285, "PBEsol": 0.223, "RPBE": 0.134}, {"member": "Pt(100)", "note": "Its own record lists a doubt.", "r²SCAN+rVV10": 0.269, "PBEsol": 0.203, "RPBE": 0.096}, {"member": "Au(100)", "r²SCAN+rVV10": 0.136, "PBEsol": 0.161, "RPBE": 0.154}], "agreement": {"margin": 0.02, "RPBE against r²SCAN+rVV10": {"on_each_member's_sign": {"agree": 10, "disagree": 0}, "on_each_pair's_order": {"agree": 14, "disagree": 15, "too_close_to_tell": 16}, "mean_difference": -0.0261, "mean_absolute_difference_as_percent_of_the_mean_size": 57.9, "mean_absolute_difference_in_changes_between_members_as_percent_of_their_mean_size": 107.1}, "PBEsol against r²SCAN+rVV10": {"on_each_member's_sign": {"agree": 8, "disagree": 0}, "on_each_pair's_order": {"agree": 18, "disagree": 2, "too_close_to_tell": 8}, "mean_difference": -0.0035, "mean_absolute_difference_as_percent_of_the_mean_size": 29.1, "mean_absolute_difference_in_changes_between_members_as_percent_of_their_mean_size": 58.2}}}, {"quantity": "adsorption energy, in eV", "methods_and_checks": ["Plane-wave PAW in the DFT code. Sites and paths were searched on a learned potential that was corrected to each member's first method, and were converged in every semilocal one, while any hybrid's values are single points. An adsorption energy is from the clean slab and the free atom, and is negative where the atom binds. Against 26 measured adsorption energies of metal atoms, nearly all on metals, r²SCAN+rVV10's median error is 26% (0.53 eV; always guessing the measured median gives 15%), and it binds too strongly in 21. That misses our mark of 10%."], "members": [{"member": "Al(100)", "r²SCAN+rVV10": -5.245, "PBEsol": -5.529, "RPBE": -4.904}, {"member": "fcc Co(100)", "RPBE": -4.065, "r²SCAN+rVV10": -4.395}, {"member": "Ni(100)", "RPBE": -3.903, "r²SCAN+rVV10": -4.509}, {"member": "Cu(100)", "r²SCAN+rVV10": -4.163, "PBEsol": -4.328, "RPBE": -3.769}, {"member": "Rh(100)", "note": "Its own record lists a doubt.", "r²SCAN+rVV10": -3.987, "PBEsol": -4.175, "RPBE": -3.554}, {"member": "Pd(100)", "note": "Its own record lists a doubt.", "PBEsol": -3.746, "r²SCAN+rVV10": -3.56, "RPBE": -3.151}, {"member": "Ag(100)", "r²SCAN+rVV10": -3.899, "PBEsol": -3.981, "RPBE": -3.45}, {"member": "Ir(100)", "r²SCAN+rVV10": -3.841, "PBEsol": -4.066, "RPBE": -3.399}, {"member": "Pt(100)", "note": "Its own record lists a doubt.", "r²SCAN+rVV10": -3.395, "PBEsol": -3.612, "RPBE": -2.984}, {"member": "Au(100)", "r²SCAN+rVV10": -3.123, "PBEsol": -3.375, "RPBE": -2.8}], "agreement": {"margin": 0.02, "all methods": {"on_each_member's_sign": {"agree": 10, "disagree": 0}, "on_each_pair's_order": {"agree": 43, "disagree": 2}}, "RPBE against r²SCAN+rVV10": {"on_each_member's_sign": {"agree": 10, "disagree": 0}, "on_each_pair's_order": {"agree": 44, "disagree": 1}, "mean_difference": 0.414, "mean_absolute_difference_as_percent_of_the_mean_size": 10.3, "mean_absolute_difference_in_changes_between_members_as_percent_of_their_mean_size": 12.5}, "PBEsol against r²SCAN+rVV10": {"on_each_member's_sign": {"agree": 8, "disagree": 0}, "on_each_pair's_order": {"agree": 27, "disagree": 1}, "mean_difference": -0.2, "mean_absolute_difference_as_percent_of_the_mean_size": 5.1, "mean_absolute_difference_in_changes_between_members_as_percent_of_their_mean_size": 10.0}}}]}